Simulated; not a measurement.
{"defect": "a vacancy of O", "passivant": "F", "place": "6.4 Å into the amorphous InGaZnO₄ from interface 1, amorphous InGaZnO₄ under amorphous Al₂O₃", "stack": "amorphous Al₂O₃ on amorphous InGaZnO₄", "series": ["the passivants of one O vacancy (at O75, a vacancy of O) in a stack of amorphous Al₂O₃ on amorphous InGaZnO₄, by the passivant", "F at the O vacancy of amorphous InGaZnO₄ in a stack of amorphous Al₂O₃ on amorphous InGaZnO₄, by its depth at interface 1, amorphous InGaZnO₄ under amorphous Al₂O₃", "F, at the vacancy that O75 leaves in a stack of amorphous Al₂O₃ on amorphous InGa₃Zn₂O₈, and in stacks made from the same glass, by the channel's share of In among In and Ga"], "model": "The clean cell has 270 atoms and is 11.0 × 11.0 Å in the plane. It repeats 14 Å of amorphous InGaZnO₄ and 11 Å of amorphous Al₂O₃, with no vacuum. The periodic stack has 14 Å of amorphous InGaZnO₄ and 11 Å of amorphous Al₂O₃, with two abrupt interfaces and no hydrogen. Both glasses were melted and quenched together, with walls to keep their cations from mixing, on the learned potential NEP89, and then annealed on the learned potential PET-MAD, while a restraint kept the layers from polarising along the normal. This one was chosen from 8 that r²SCAN relaxed, by their energies, gaps, built-in fields and odd coordinations. r²SCAN aged it by keeping whichever of 630 local disturbances lowered it, and relaxed its atoms and its period at a fixed area. The disorder of so small a cell leaves a built-in field of about 0.4 V/nm in the amorphous InGaZnO₄, in r²SCAN. It is one model of many possible local structures.", "method": "Plane-wave PAW DFT in our DFT code, with waves that fade out about a cutoff of 510 eV and end at 561, the one k-point (¼, ¼, ¼) and 0.01 eV of Gaussian smearing. The meta-GGA r²SCAN and the screened hybrid HSE06 each relaxed all the atoms, at a fixed lattice. The learned potential PET-MAD, which knows no charge, relaxed 56 starts of the bare defect and 48 with the passivant, and proposed their forms. Rough neutral single points, and then the relaxed states' orbitals, suggested which charges could be stable with the Fermi level between about 0.0 and 2.9 eV on HSE06's scale below. No charge past ±4 was tried, nor past ±2 in a cell that differs from the clean one only by an O atom or an added H. r²SCAN relaxed the likeliest forms, and any that were built by rule, with the charge +2, +1 or 0 when bare and +3, +2, +1 or 0 with the passivant. In each charge that the bare defect or the passivated one held, it also relaxed any new form among the lowest two that another learned potential found from those forms and 32 or more distortions. For the bare and the passivated defect that search had two rounds, whose starts and forms are counted together, repeats included. The second had more and other distortions, and handed up to twice as many forms to r²SCAN. HSE06 relaxed the lowest of them, and further starts. Each charge's lowest state was then solved again with a free spin and a search for lower electronic states. A charge counts only if it stays at the defect, and its periodic images are removed by this study's own solution of Komsa and Pasquarello's model for layered dielectrics. The single points are only of the charges that HSE06 holds. So small a cell can't show a shallow level. A layer's band edges are calculated apart, in the same functional on a k-mesh, and lined up by the potential at its inner atoms. They are the bulk material's, and lack a thin layer's confinement, though a monolayer's are those of the lone sheet. A crystal's have r²SCAN's shift from spin–orbit coupling, which nothing else has, and a glass's lie in the tails of its bands. No energy has vibrations or temperature.", "known_errors": "Against 10 measured activation energies of H₂'s reaction with dangling bonds and of the H's loss, with zero-point terms, HSE06 was 0.35 eV off on average (16% of their size). That missed our marks, but beat predicting no change between like cases. The others' mean misses were: HISS 0.36 eV (17%), r²SCAN 0.39 eV (18%). At the Si and Ge of a channel, its barriers counted from H₂ in the gas were on average 0.33 eV too low (21%), and its energies to free an H atom 0.48 eV too high (18%). Some of the measured barriers count from H₂ dissolved in the oxide, which could move that first error by 0.1 eV (6%) either way. Those are all in Si, SiGe, SiC or SiO₂, and no other material's, passivant's or step's energy was checked. r²SCAN's anharmonic X–H stretches were on average 2.6% from 12 measured ones, some of them on free surfaces. That failed our check, as it did no better between like cases than predicting no change. Against 10 measured levels of dangling bonds at Si and SiC under SiO₂, HSE06 was 0.58 eV off on average (28% of the gap). That failed our check, as it did no better between like cases than predicting no change. On Si its +1/0 levels were on average 0.31 eV too low (28%), and its 0/−1 levels 0.13 eV too high (12%). On SiC those of a C adatom over a second-layer C, which may not be the measured centre, were 2.01 eV too high (62%). Against 46 measured levels of main-group defects in bulk crystals, placed in the middle of such stacks' channels, HSE06 gave a value for 43, and was 0.13 eV off on average (7% of the gap). That missed our marks, but beat predicting no change between like cases. Against 24 measured levels of transition metals placed likewise, HSE06 was 0.18 eV off on average (13% of the gap). That passed our check. Against 9 measured levels in insulators, which are less surely assigned, HSE06 gave a value for 7, and was 0.54 eV off on average (8% of the insulator's calculated gap), mostly too low. That missed our marks, but beat predicting no change between like cases. Against 36 measured valence offsets at insulators, HSE06 was 0.73 eV off on average (36% of their size), mostly too low. That missed our marks, but beat predicting no change between like cases. HSE06's isotropic hyperfine couplings were a median of 22% from 9 measured ones. That missed our marks, but beat predicting no change between like cases. This stack's HSE06 barrier for holes from amorphous InGaZnO₄ into amorphous Al₂O₃, as a mean over its interfaces, is 1.21 eV (127%) under one laboratory's measurement, and has the opposite sign, so which side's band edge is the higher is probably wrong here. A 4×4 k-mesh moved r²SCAN's formation energies of seven defects by up to 0.03 eV (about 1%) in a stack on Si that is 12 Å wide, and a Si vacancy's by 0.18 eV (about 5%) in one of 11 Å. The search for forms had one round unless the method says two, and it can miss a lower one, above all in a glass. After one round, a harder search put some charge over 0.1 eV lower in r²SCAN in 18 of 70 random defects, by 0.55 eV on average (19% of those formation energies) and up to 1.3. After two, a third round did so in 8 of 50 others, by 0.47 eV on average (23% of those formation energies) and up to 1.0. A state with fewer than two unpaired electrons had our DFT code's light search for lower electronic states, and its standard one lowered none of 180 such states. In 139 defects, VASP's r²SCAN levels on the same structures differed by 0.02 eV on average (0.8% of the first layer's HSE06 gap). In 73 cases drawn at random, a wider search from another seed found a passivated form over 0.1 eV lower in r²SCAN for 21, by up to 3.44 eV (74% of its binding energy). In 69 cases, VASP's r²SCAN binding energy on the same structures differed by 0.03 eV on average (0.5%).", "notes": ["The lone interstitial: In HSE06's charge −1 it brings the new bonds Ga6–O258, In21–O75, In23–O237, In30–O237, In33–F271, In36–F271, Zn41–O237, Zn54–O75, Zn56–O224, Zn56–F271 and O82–Al176. Charge +1 is lower in part of the gap, with holes in a new bond between two of the stack's anions beside the F. At the valence edge only the ion is used, since such a glass can trap holes in that way by itself. In HSE06's charge −1 the stack has rebonded well beyond the defect, and an atom over 5 Å away has moved by over 1 Å. Its energy and levels include that rearrangement.", "Where a charge has rebonded, that goes into its binding and reaction energies too.", "In HSE06 the valence band of amorphous Al₂O₃ reaches into the gap of amorphous InGaZnO₄, to 0.45 eV, so a level or a Fermi level under that lies in that band.", "Bare: In HSE06's charge +2 every held start rebonded, so that the defect left the site at which it was made, or spread into the glass. A level to a charge that stayed includes that rearrangement, which needn't be undone when the carrier returns.", "Bare: No vacancy was annealed. An ionic glass can close up around an ionised one, so charge +2 may reach lower forms, which would raise its levels. In two bulk cells of amorphous IGZO, anneals gained 0.5 to 0.9 eV, though much of that may have been the glass's own ageing.", "Bare: A level within about 1 eV of an edge of amorphous InGaZnO₄ may be that of a carrier which the glass traps by itself, beside the defect.", "Bare: At a level outside the gap of amorphous InGaZnO₄, one of the two charges would in time give its carrier to those bands. It stays at the defect here, since this thin cell's gap is wider or its own atoms hold it.", "With the passivant: Other charges were tried only in r²SCAN, which gave none that HSE06 took up. This cell can't show a shallow level."], "conventions": "Edges, levels and orbitals count from each functional's own valence edge of amorphous InGaZnO₄, where that layer comes nearest to the bare defect, though a lone interstitial inside that layer counts from the edge at its own place. A built-in field makes that edge vary with depth, which moves any energy that changes the charge. A binding energy is what it takes to remove the passivant, and a reaction energy is negative where passivation gives energy off. An energy at an edge or at mid-gap has the Fermi level there in amorphous InGaZnO₄, and each defect in its lowest held charge. Atoms keep their numbers in the clean stack, added ones follow those, and z runs across the layers. Each near atom is at its periodic image nearest the defect, so a bond may cross the cell's edge. An IAO charge is an atom's charge in our DFT code's intrinsic atomic orbitals.", "band_edges_eV": {"HSE06": {"amorphous InGaZnO₄": {"valence": 0.0, "conduction": 2.62}, "amorphous Al₂O₃": {"valence": 0.45, "conduction": 5.89}}, "HISS": {"amorphous InGaZnO₄": {"valence": 0.0, "conduction": 3.55}, "amorphous Al₂O₃": {"valence": 0.39, "conduction": 6.9}}, "TASK": {"amorphous InGaZnO₄": {"valence": 0.0, "conduction": 2.47}, "amorphous Al₂O₃": {"valence": 0.36, "conduction": 6.48}}, "r²SCAN": {"amorphous InGaZnO₄": {"valence": 0.0, "conduction": 1.51}, "amorphous Al₂O₃": {"valence": 0.43, "conduction": 4.8}}}, "binding_energy_eV": {"against a free F atom": {"with both in charge +1": {"HSE06": 5.02, "HISS": 5.42}, "at the valence edge": {"r²SCAN": 2.64}, "at mid-gap": {"HSE06": 2.8, "HISS": 2.97, "r²SCAN": 3.4}, "at the conduction edge": {"HSE06": 4.11, "HISS": 4.74, "r²SCAN": 4.15}}}, "reaction_energy_at_mid-gap_eV": {"exchanging atoms with F₂ molecules": {"HSE06": -2.02, "HISS": -2.33, "r²SCAN": -2.54}}, "effect on the gap of amorphous InGaZnO₄": {"bare, it has the charge +2 across the gap, as a fixed charge or an ionised donor; with the passivant, it has the charge +1 across the gap, as a fixed charge or an ionised donor": ["HSE06", "r²SCAN"], "bare, it has a deep level in the gap, with a charge that has rebonded; with the passivant, it has the charge +1 across the gap, as a fixed charge or an ionised donor": ["HISS"]}, "lowest_held_charges_as_the_Fermi_level_rises_through_that_gap": {"bare": {"HSE06": ["+2"], "HISS": ["+2", "0"], "TASK": ["+2", "0"], "r²SCAN": ["+2"]}, "passivated": {"HSE06": ["+1"], "HISS": ["+1"], "r²SCAN": ["+1"]}}, "charge_transition_levels_eV": {"bare": {"+2/+1, which are never the lowest together in HSE06": {"HSE06": 3.53, "HISS": 4.22, "TASK": 3.26}, "+2/0": {"HSE06": 2.97, "HISS": 3.55, "TASK": 2.47, "r²SCAN": 2.11}, "+1/0, which are never the lowest together in HSE06": {"HSE06": 2.41, "HISS": 2.87, "TASK": 1.68}}, "passivated": "No deep level was found."}, "agreement_of_the_functionals": {"spread_of_the_binding_energy_at_mid-gap": "0.60 eV, or 21% of HSE06's binding energy", "all_give_the_reaction_with_the_elements_one_sign": true, "all_give_one_effect_on_the_gap": false}, "bare_at_mid-gap_in_HSE06": [{"charge": "+2", "net_spin_moment_mu_B": 0, "atoms": [{"atom": "Zn56", "bonds_angstrom": {"O206": 1.944, "O241": 1.951, "O237": 2.002, "O224": 2.165}, "bond_angles_degrees": [81.6, 99.6, 107.1, 112.0, 125.4, 130.4], "iao_charge": 1.5, "iao_charge_in_the_clean_stack": 1.51}, {"atom": "Zn50", "bonds_angstrom": {"O195": 1.934, "O258": 1.966, "O224": 1.994, "O243": 2.086}, "bond_angles_degrees": [93.5, 104.7, 105.4, 107.3, 120.1, 121.7], "iao_charge": 1.51, "iao_charge_in_the_clean_stack": 1.53}, {"atom": "In33", "bonds_angstrom": {"O247": 2.066, "O237": 2.086, "O243": 2.114, "O67": 2.252}, "bond_angles_degrees": [83.6, 84.0, 101.0, 101.2, 125.3, 133.4], "iao_charge": 1.1, "iao_charge_in_the_clean_stack": 1.1}, {"atom": "In36", "bonds_angstrom": {"O245": 2.058, "O206": 2.068, "O261": 2.172, "O242": 2.223, "O70": 2.331, "O243": 2.45}, "iao_charge": 1.18, "iao_charge_in_the_clean_stack": 1.18}, {"atom": "Ga17", "bonds_angstrom": {"O64": 1.859, "O95": 1.879, "O131": 1.896, "O243": 1.968}, "bond_angles_degrees": [91.2, 94.1, 101.1, 103.8, 115.0, 151.4], "iao_charge": 1.09, "iao_charge_in_the_clean_stack": 1.06}, {"atom": "O238", "bonds_angstrom": {"Ga19": 1.863, "Ga16": 1.903, "Zn58": 1.996}, "bond_angles_degrees": [99.4, 103.8, 115.4], "iao_charge": -0.89, "iao_charge_in_the_clean_stack": -0.86}, {"atom": "In22", "bonds_angstrom": {"O231": 2.054, "O203": 2.069, "O65": 2.124, "O77": 2.169, "O64": 2.186}, "iao_charge": 1.24, "iao_charge_in_the_clean_stack": 1.23}, {"atom": "O131", "bonds_angstrom": {"Ga19": 1.858, "Ga17": 1.896, "Zn45": 1.92}, "bond_angles_degrees": [101.3, 112.0, 139.9], "iao_charge": -0.95, "iao_charge_in_the_clean_stack": -0.95}], "distances_across_the_defect_angstrom": {"Zn56–In36": 3.19, "Zn56–Zn50": 3.28, "Zn56–In33": 3.34, "In33–In36": 3.42, "Zn50–In33": 3.43, "Zn50–In36": 3.93}, "new_bonds_angstrom": {"Ga4–O247": 2.12, "In36–O243": 2.45, "Zn56–O224": 2.17, "Zn58–O257": 1.99, "Al146–O213": 2.23}, "broken_bonds_angstrom": {"Ga17–O238": 2.36, "In22–O131": 3.23, "In31–O206": 2.72, "In35–O65": 2.93, "In40–O103": 2.79, "Zn58–O243": 4.52, "Zn60–O68": 2.82}, "largest_move_of_a_host_atom_angstrom": {"within 5 Å": 1.5, "beyond": 1.05}, "included_correction_for_periodic_images_eV": 0.16}], "passivated_in_HSE06": [{"charge": "+1", "net_spin_moment_mu_B": 0, "atoms": [{"atom": "F271", "bonds_angstrom": {"Zn56": 2.023, "In36": 2.117}, "bond_angles_degrees": [100.0], "iao_charge": -0.61}, {"atom": "In30", "bonds_angstrom": {"O78": 2.007, "O218": 2.065, "O206": 2.081, "O140": 2.081}, "bond_angles_degrees": [93.3, 97.0, 104.7, 107.2, 112.9, 139.2], "iao_charge": 1.18, "iao_charge_in_the_clean_stack": 1.18}, {"atom": "O242", "bonds_angstrom": {"Zn57": 1.995, "In36": 2.17, "In37": 2.255, "In33": 2.445}, "bond_angles_degrees": [84.3, 95.1, 95.6, 98.9, 146.0, 154.5], "iao_charge": -0.95, "iao_charge_in_the_clean_stack": -0.94}, {"atom": "Zn58", "bonds_angstrom": {"O227": 1.916, "O238": 2.036, "O121": 2.055, "O257": 2.055}, "bond_angles_degrees": [87.3, 94.7, 109.8, 110.6, 121.1, 136.4], "iao_charge": 1.53, "iao_charge_in_the_clean_stack": 1.53}, {"atom": "O243", "bonds_angstrom": {"Ga17": 1.848, "Zn50": 2.074, "In33": 2.097}, "bond_angles_degrees": [100.8, 124.8, 127.1], "iao_charge": -0.93, "iao_charge_in_the_clean_stack": -1.01}], "new_bonds_angstrom": {"In33–O242": 2.45, "In36–F271": 2.12, "Zn56–F271": 2.02, "Zn58–O257": 2.06}, "broken_bonds_angstrom": {"In30–O242": 3.03, "Zn58–O243": 3.27}, "largest_move_of_a_host_atom_angstrom": {"within 5 Å": 0.5, "beyond": 0.89}, "included_correction_for_periodic_images_eV": 0.03, "near_atoms_angstrom": {"F271": [0.0, 0.0, 0.0], "Zn56": [1.4, 1.11, 0.95], "In36": [0.75, -1.94, 0.39], "Zn50": [-1.93, 1.03, -0.88], "In33": [0.93, 0.41, -2.21], "O243": [-1.07, -0.23, -2.28], "O224": [-1.58, 1.73, 0.98], "O206": [2.13, -0.65, 1.41], "O237": [1.87, 1.77, -0.84], "O245": [-1.3, -2.5, 0.43], "O242": [1.93, -1.67, -1.42], "Ga13": [-2.99, -1.67, 0.35], "O241": [0.93, 2.64, 2.07], "O258": [-3.52, 0.08, -0.19], "Ga6": [-2.71, 0.9, 2.16], "O85": [-2.84, -0.96, 2.17], "Ga17": [-1.69, -1.92, -2.7], "In30": [3.98, -1.38, 0.79], "Zn57": [3.62, -1.46, -2.45], "In37": [2.23, -3.87, -1.81], "O218": [3.57, -3.3, 1.42], "O140": [4.96, -1.9, -0.97], "O238": [-2.85, -1.6, -4.31], "O121": [-1.11, 1.09, -5.34], "Zn58": [-2.97, 0.35, -4.88], "O78": [5.38, -0.47, 1.91], "O227": [-4.37, 0.78, -3.64], "O257": [-3.55, 0.87, -6.78]}}], "higher_forms_with_the_passivant": {"charge +1": {"HSE06": [{"eV_higher": 0.06, "net_spin_moment_mu_B": 0, "new_bonds_angstrom": {"In33–F271": 2.22, "In36–F271": 2.17, "Zn56–F271": 2.13}}], "r²SCAN": [{"eV_higher": 0.09, "net_spin_moment_mu_B": 0, "new_bonds_angstrom": {"In33–F271": 2.23, "In36–F271": 2.16, "Zn56–F271": 2.12}}, {"eV_higher": 0.65, "net_spin_moment_mu_B": 0, "new_bonds_angstrom": {"Ga4–O247": 2.13, "Ga6–O258": 1.93, "In21–O224": 2.32, "In33–O242": 2.27, "In36–O243": 2.42, "In36–F271": 2.15, "In38–O266": 2.18, "Zn56–O224": 2.02, "Zn56–F271": 2.14, "Zn58–O257": 2.01}, "broken_bonds_angstrom": {"Ga6–O224": 3.64, "In22–O131": 3.02, "In35–O65": 2.76, "In37–O242": 2.61, "In38–O138": 2.91, "Zn47–O266": 3.97, "Zn58–O243": 4.35, "Zn59–O266": 2.62, "Zn60–O68": 2.68}}]}}, "charges_tried_and_not_held_with_the_passivant": {"r²SCAN": {"+3": "a hole lay in the stack's own filled states, wholly or in part", "+2": "the charge or a change of bonds went elsewhere in the stack", "0": "an electron lay in the stack's own empty states, wholly or in part"}}, "run_times": ["r²SCAN relaxation in our DFT code, 54 runs (269 to 271 atoms): 71 to 833 s each on 16 vCPUs (AMD EPYC, Intel Xeon).", "search of the defect's forms with the learned potential PET-MAD, 6 runs (269 to 271 atoms): 177 to 718 s each on 16 vCPUs (AMD EPYC, Intel Xeon).", "r²SCAN single point with a search for lower states in our DFT code, 8 runs (269 to 271 atoms): 135 to 276 s each on 16 vCPUs (AMD EPYC).", "r²SCAN rough single points on the proposed forms in our DFT code, 15 runs (269 to 271 atoms): 70 to 227 s each on 16 vCPUs (AMD EPYC, Intel Xeon).", "relaxations with a learned potential, and not DFT, 10 runs (269 to 271 atoms): 10 to 20 s each on one shared H100.", "HSE06 relaxation in our DFT code, 10 runs (269 to 271 atoms): 17 to 38 s each on one H200.", "HSE06 single point with a search for lower states in our DFT code, 6 runs (269 to 271 atoms): 34 to 41 s each on one H200.", "HSE06 single point with a search for lower states in our DFT code, 2 runs (269 atoms): 37 to 42 s each on one H100.", "HISS single point with a search for lower states in our DFT code, 2 runs (269 to 270 atoms): 63 to 70 s each on one H100.", "HISS single point with a search for lower states in our DFT code, 3 runs (269 to 270 atoms): 53 to 96 s each on one H200.", "TASK single point with a search for lower states in our DFT code, 4 runs (269 to 270 atoms): 129 to 299 s each on 16 vCPUs (AMD EPYC).", "HSE06 relaxation in our DFT code, 3 runs (271 atoms): 21 to 40 s each on one H100.", "HSE06 relaxation in our DFT code (271 atoms): 524 s on 16 vCPUs (AMD EPYC)."]}